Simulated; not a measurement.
{"formula": "Sr5AuIn4", "space_group": "P4/mmm", "property": "Mössbauer parameters", "of": {"nucleus": "197Au"}, "method": {"name": "r²SCAN", "program": "dft", "known_error": "Those of linear gold(I) were 11 to 38% too small, and those of square-planar gold(III) up to 1.9 mm/s off, most of all where the measured one is near zero."}, "notes": ["Spin–orbit coupling is left out, which can move the gradients at and beside Au and In. In our tests it moved some heavy elements' by next to nothing, and Bi's in Bi₂Se₃ by over half.", "The line was fitted to shifts from −1.47 to +2.45 mm/s, so one outside that range may be further off."], "structure": {"cell": {"a": 3.987, "c": 20.245}, "sites": [["Sr", "1a", 0, 0, 0], ["Sr", "2g", 0, 0, 0.2041], ["Sr", "2g", 0, 0, 0.4093], ["Au", "1d", 0.5, 0.5, 0.5], ["In", "2h", 0.5, 0.5, 0.1033], ["In", "2h", 0.5, 0.5, 0.3044]], "relaxed_in": "r²SCAN", "starting_structure": "a calculated one from the Alexandria database"}, "values": {"sites": {"Au": {"isomer_shift_mm_per_s": null, "quadrupole_splitting_mm_per_s": -0.51, "Vzz_1e21_V_per_m2": -4.8, "asymmetry": 0, "Vzz_axis": "along c"}}}, "ground_state": {"method": "r²SCAN", "program": "dft", "energy_above_hull_meV_per_atom": 43, "magnetic_order": "none"}, "notes_on_the_results": {"notes": ["The parameters are for atoms at rest. Velocities are for the γ ray of 77.3 keV. The splitting has the sign of eQVzz, for the ground level's tabulated quadrupole moment Q of +547 mb (Stone, IAEA, INDC(NDS)-0833, 2021).", "At Au the isomer shift comes out as +6.38 mm/s.", "At Au, a coarser mesh of k-points changes the quadrupole splitting by 0.03 mm/s.", "By Löwdin's projections in the DFT code, Au's d orbitals hold 9.71 electrons, and dxy + dx²−y² − (dxz + dyz)/2 − dz² is 0.00, with z along the axis of Vzz. These counts move charge from anions to cations, so they compare only between sites with like neighbours, and to about 0.03 electron. A positive imbalance makes Vzz more positive, but uneven p orbitals, which aren't counted, often outweigh it.", "The isomer shift is against a source in Pt, from the density at the nucleus by a straight line that is fitted to the measured shifts of 12 sites. It misses those by nearly a fifth of their range, so the shift isn't given as a value."]}, "run_times": {"this_property": ["r²SCAN single point with electric field gradients (10 atoms, 1,350 k-points): 45 s on 4 vCPUs (Intel Xeon).", "r²SCAN single point with electric field gradients on a coarser k-mesh as a check (10 atoms, 576 k-points): 44 s on 4 vCPUs (Intel Xeon).", "r²SCAN single point (10 atoms, 324 k-points): 22 s on 4 vCPUs (AMD EPYC).", "Together these used 7.4 vCPU-minutes."]}}